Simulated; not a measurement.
{"formula": "K2PtSe2", "space_group": "Immm", "property": "lattice thermal conductivity", "of": {"temperature_K": 600}, "method": {"name": "the phonons' Boltzmann equation with three-phonon, four-phonon and isotope scattering, and wave-like tunnelling between branches, on forces from r²SCAN+rVV10", "program": "The DFT code, phono3py 4.13 and FourPhonon 1.3, with our own scripts for the force constants", "known_error": "In our tests near 300 K, some in PBEsol, crystals that were too anharmonic for this method or had imaginary modes came out at 0.3 to 4 times the measured value."}, "notes": ["The crystal is taken as perfectly ordered, and any mixing of its elements on one kind of site, as in a solid solution, would usually lower the conductivity, and greatly if their masses differ widely.", "Wavevectors q are in the reciprocal axes of the conventional cell.", "The values leave out spin–orbit coupling.", "The remaining notes are on the crystal's structure and ground state.", "The gap in r²SCAN+rVV10 is typically 20 to 30% too narrow, by our tests."], "caution": "Some of these results are doubtful; see the notes after them.", "structure": {"cell": {"a": 3.749, "b": 7.329, "c": 9.604}, "sites": [["K", "4i", 0, 0, 0.3007], ["Pt", "2b", 0, 0.5, 0.5], ["Se", "4g", 0, 0.2229, 0]], "relaxed_in": "r²SCAN+rVV10", "starting_structure": "a calculated one from the Materials Project"}, "values": {"conductivity_W_per_m_K": null}, "ground_state": {"method": "r²SCAN+rVV10", "program": "dft", "energy_above_hull_meV_per_atom": 0, "magnetic_order": "none"}, "notes_on_the_results": {"notes": ["The conductivity isn't settled, since in displacements as large as thermal motion's at 600 K the cubic forces are 30.3% of the harmonic ones, and we trust force constants of the lattice at rest only up to 30%. Its phonons' widths are on average 5.1% of their frequencies. The fitted force constants give no imaginary phonon.", "The solution itself came to 1.52 W/(m K), as a mean over directions. That and the figures below may be far off, and count as no values. In our tests, crystals that were too anharmonic mostly came out at 0.4 to 0.9 times their measured conductivities, but CuI at 4 times. The force constants were fitted to the forces in 138 randomly displaced supercells, with Born charges found by perturbation theory with r²SCAN.", "By direction, the solution came to 2.89 W/(m K) along a, 0.83 along b and 0.83 along c.", "The heat capacity is 1.55 MJ/(m³ K). In displacements as large as classical thermal motion's, the cubic forces are 30% of the harmonic ones. The strongest bonds set that figure, which says little of a loosely held atom. Over all the modes, most of which carry little heat, the phonons' widths are on average 5.1% of their frequencies. Four-phonon collisions make 18% of the scattering of those that carry the heat.", "Half of the heat is carried by phonons below 45 cm⁻¹, and nine tenths below 107, in a spectrum that reaches 232. Half is carried by free paths of over 12 nm, in modes that hold 1.6% of the heat capacity. Half is carried by phonons that are faster than 2.0 km/s, and half by those that live longer than 4.6 ps. These medians follow whichever modes still carry the heat, so more scattering can raise them. Those figures are of the mean over directions. In the worst one, half of the heat is carried by modes that hold 0.47% of the heat capacity, and the carriers' velocities have a median component that way of 1.3 km/s, and their lifetimes a median of 7.7 ps. In the best, those are 1.3%, 2.3 km/s and 3.7 ps.", "By frequency, in steps of 20 cm⁻¹ from zero, the shares of the heat are 15, 27, 22, 15, 7, 7 and 3%, with 3% above 140. By branch, counted from the lowest at each wavevector, the first 6 carry 17, 27, 35, 5, 2 and 4%, and the other 9 together 10%.", "These are the 8 modes with the largest shares of the heat on this mesh of 2,926 wavevectors, each with its number of equivalent wavevectors, its frequency, speed and lifetime, and their joint share: branch 3 at q = (1/19, 0, 0), ×2, 22 cm⁻¹, 4.6 km/s, 66 ps, 4.0%; branch 3 at q = (1/19, 0, 1/7), ×4, 23 cm⁻¹, 4.1 km/s, 28 ps, 2.3%; branch 3 at q = (0, 1/11, 0), ×2, 13 cm⁻¹, 3.1 km/s, 78 ps, 1.8%; branch 3 at q = (0, 0, 1/7), ×2, 16 cm⁻¹, 3.1 km/s, 52 ps, 1.6%; branch 2 at q = (0, 1/11, 1/7), ×4, 12 cm⁻¹, 1.8 km/s, 91 ps, 1.5%; branch 3 at q = (2/19, 0, 1/7), ×4, 44 cm⁻¹, 4.4 km/s, 17 ps, 1.2%; branch 2 at q = (1/19, 0, 1/7), ×4, 16 cm⁻¹, 2.5 km/s, 38 ps, 1.2%; branch 3 at q = (1/19, 1/11, 1/7), ×8, 27 cm⁻¹, 3.7 km/s, 9.4 ps, 1.1%. The modes nearest Γ also stand for the longer waves that the mesh misses, so their shares, and those of the lowest frequencies, depend on the mesh. The four-phonon rates are sampled at random, so the lifetime and share of a mode that is scattered mostly that way can be far off.", "It would be 22% higher without four-phonon scattering, the same with one isotope of each element, and 1% lower by relaxation times, which treat every collision as resisting the flow. Tunnelling between modes gives 7% of it, or 0.11 W/(m K), which is left out of the shares of the heat above. Our own correction for the longest sound waves, which phono3py's mesh samples poorly, gives 8% of the conductivity. In grains of 100 nm, whose walls scatter every phonon, it is 1.22 W/(m K), or 80% as much. That includes 0.11 W/(m K) of tunnelling, which was calculated again with the walls' scattering added to the modes' widths. Of the heat in those grains, tunnelling aside, half is carried below 52 cm⁻¹ and nine tenths below 115, and the lowest three branches carry 74%. With tunnelling, the conductivity within such a grain is 2.39 W/(m K) along a, 0.65 along b and 0.63 along c. Tunnelling isn't calculated again for the mean values without four-phonon scattering and with one isotope of each element, but is held at 0.11 W/(m K).", "By the fitted force constants, the lowest optical mode at Γ is 64 cm⁻¹, with 76% of its kinetic energy on Se and 24% on K; and the lowest mode of the waves that double the cell, at the zone-boundary point q = (0, 0, 1), is 32 cm⁻¹, moving the atoms mostly along a, with 50% of its kinetic energy on Pt and 42% on Se. Under 40 cm⁻¹ the fit can be off by tens of cm⁻¹, and can hide a weak instability. A mode can be low because its atoms are heavy, so these shares needn't show which atom is held most loosely.", "At 600 K its phonons are strongly damped. Heat then also shifts their frequencies, which is left out, and can change the value by a third or more.", "A separate calculation of its harmonic spectrum, by frozen waves, found no imaginary mode at its own wavevectors.", "The remaining notes are on the crystal's structure and ground state.", "Learned potentials relaxed some other structures of this formula and put them higher, and DFT didn't calculate them, so one may still be lower."]}, "run_times": {"this_property": ["Drawing of randomly displaced supercells: 1 s on 4 vCPUs (AMD EPYC).", "r²SCAN+rVV10 single point, 80 runs: from 6 s (25 atoms, 12 k-points) to 24 s (30 atoms, 3×3×3 k-mesh) on 16 vCPUs (AMD EPYC), summing to 14 min.", "r²SCAN+rVV10 single point, 62 runs: from 16 s (20 atoms, 12 k-points) to 27 s (20 atoms, 18 k-points) on 4 vCPUs (AMD EPYC), summing to 21 min.", "r²SCAN DFPT permittivity and Born charges with their ground state (5 atoms, 135 k-points, further k-points of its own for the field's response): 57 s on 4 vCPUs (AMD EPYC).", "phono3py and FourPhonon, phonon Boltzmann transport with three-phonon scattering and randomly sampled four-phonon processes, after a fit of force constants to given forces (5 atoms, 2,926 three-phonon q-points): 8.1 min on 16 vCPUs (AMD EPYC).", "Together these used 7.5 vCPU-hours."]}}